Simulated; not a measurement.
{"formula": "GaAs", "space_group": "F-43m", "property": "a dopant's or impurity's charge states, levels and formation energy", "of": {"defect": "Cl on As's site"}, "series": ["Guests on As's site in GaAs (F-43m)", "Cl on As's site in different crystals"], "results": {"r²SCAN": {"method": {"name": "r²SCAN supercell at one k-point, searched from several starting structures in PBEsol, corrected for its size, and set against HSE06's band edges, with the energies of the states that are stable or nearly so from a larger supercell of 128 atoms at four k-points", "program": "VASP 6.6.1 for the supercells and the alignment of the band edges, and our DFT code for the host's permittivities, gap in HSE06 and competing phases, with our own scripts for the search, the relaxations and the size correction", "known_error": "As it's run here, against 16 measured levels of s and p elements on a site (12 in Si or Ge), this method was 0.09 eV off on average, or 7% of the gap (34% at worst), where guessing mid-gap is 31% off. That passed our mark. It gave no value for 2 more. The tests of the method as it's run here weren't blind: the calculation, and our rules for which values count, were refined after results on those cases had been seen, though nothing was fitted to them. Formation energies were checked only for 8 interstitial 3d metals in Si, and were 0.43 eV (16%) from measured ones on average, and mostly too low.", "formation_energies": "They are VASP's, all lowered by 0.05 eV, which is our DFT code's difference from it on single points at a charge of +2, each with its own elements. That is because VASP's PAW files here are lighter."}, "values": {"host_band_gap_in_HSE06_eV": 1.36, "stable_charges": [2, 0], "transition_levels": [{"charges": "+2/0", "above_valence_band_eV": 1.04, "below_conduction_band_eV": 0.32}], "formation_energy_with_fermi_level_at_valence_band_top_eV": {"+2": 0.43, "+1": 1.62, "0": 2.51, "-1": 4.0, "-2": 5.71}, "formation_energy_with_fermi_level_in_mid_gap_eV": 1.79, "growth_for_these_energies": {"favours_the_defect": "most", "chemical_potentials_from_elements_at_0_K_eV": {"Cl": -1.82, "As": -0.9}, "in_equilibrium_with": ["elemental Ga", "solid GaCl₂ (structure by analogy)"]}, "capture_of_a_carrier": {"charge_before": 0, "captures": "hole", "zero_phonon_line_eV": 0.89, "relaxation_energy_eV": null, "mean_phonon_energy_meV": null, "huang_rhys_factor": null, "classical_barrier_to_nonradiative_capture_eV": null, "emission_peak_if_radiative_eV": null, "emission_width_at_300_K_eV": null}}, "bader_charges": {"method": "Bader's partition of r²SCAN's density in our DFT code, on VASP's structures and spins, in units of e. They are usually much smaller than formal charges.", "by_the_cell's_charge": {"+2": {"guest": -0.66, "atom_that_it_replaces": -0.77, "nearest_neighbours": [{"element": "Ga", "count": 4, "mean_charge": 0.84, "in_the_perfect_crystal": 0.77}]}, "0": {"guest": -0.69, "atom_that_it_replaces": -0.77, "nearest_neighbours": [{"element": "Ga", "count": 3, "mean_charge": 0.77, "in_the_perfect_crystal": 0.77}]}}}, "second_code": {"method": "Our DFT code repeated the stable states in r²SCAN as single points on VASP's structures and spins, with its own PAW files and its own energies of the elements. It then searched each for a lower electronic state, with the spin free and the atoms held. The structures, the band edges, any change in a larger supercell and any hydrogen-like estimate are taken from the first calculation, so those aren't checked.", "levels_above_valence_band": {"(+2/0)": {"VASP_eV": 1.04, "dft_eV": 1.05, "difference_as_percent_of_the_gap": 0.8}}, "formation_energy_from_the_elements_in_mid_gap": {"VASP_eV": 0.93, "dft_eV": 0.87, "difference_as_percent": -5.8}, "search_by_charge": {"+2": "It found no state more than 0.05 eV lower.", "0": "It found no state more than 0.05 eV lower."}}, "g0w0": {"method": "Our DFT code ran G₀W₀ from r²SCAN, without spin–orbit coupling, on the host's own cell, with a k-mesh of 4×4×4, and on the defect's closed shells, with the supercell's 54 sites and one k-point. A closed shell's quasiparticle gives the level with the atoms held, and our own code corrects that for the cell's size, taking its charge as a point. VASP's energy of the relaxation that follows is added where an electron leaves, and subtracted where one arrives. A level that takes several electrons at once is the mean of its steps. These levels weren't converged in the cell's size or checked against measurements, and a d or f level can depend strongly on the functional from which G₀W₀ starts.", "host's_gap_eV": 1.41, "levels": {"(+2/0)": {"r²SCAN's_level_as_percent_of_HSE06's_gap": 76, "G₀W₀'s_level_above_its_valence_band_eV": 1.08, "as_percent_of_its_gap": 76, "steps": [{"from_charge": 2, "to_charge": 1, "G₀W₀'s_level_with_the_atoms_held_eV": 1.35, "r²SCAN's_relaxation_energy_eV": 0.13, "change_in_a_larger_supercell_eV": 0.13}, {"from_charge": 0, "to_charge": 1, "G₀W₀'s_level_with_the_atoms_held_eV": -0.04, "r²SCAN's_relaxation_energy_eV": 0.92, "change_in_a_larger_supercell_eV": -0.07, "doubt": "With the atoms held in the first supercell, the carrier may be mixed with its band, so this relaxation energy isn't settled, and the level is less sure."}]}}}}, "HSE06": {"method": {"name": "HSE06 supercell at one k-point, with the atoms relaxed from where r²SCAN left them after a search in PBEsol, and corrected for its size, with r²SCAN's changes of energy in a larger supercell of 128 atoms at four k-points", "program": "Our DFT code, after the semilocal runs in VASP 6.6.1, with our own scripts for the search, the relaxations and the size correction", "known_error": "As it's run here, against 18 measured levels of s and p elements on a site (13 in Si or Ge), this method was 0.08 eV off on average, or 9% of the gap (36% at worst), and mostly too high, where guessing mid-gap is 32% off. That passed our mark. The tests of the method as it's run here weren't blind: the calculation, and our rules for which values count, were refined after results on those cases had been seen, though nothing was fitted to them."}, "values": {"host_band_gap_eV": 1.36, "stable_charges": [2, 0], "transition_levels": [{"charges": "+2/0", "above_valence_band_eV": 1.11, "below_conduction_band_eV": 0.24}]}}, "DD-RSH-CAM": {"method": {"name": "DD-RSH-CAM supercell at one k-point, with the atoms relaxed from where r²SCAN left them after a search in PBEsol, and corrected for its size, with r²SCAN's changes of energy in a larger supercell of 128 atoms at four k-points", "program": "Our DFT code, after the semilocal runs in VASP 6.6.1, with our own scripts for the search, the relaxations and the size correction", "known_error": "As it's run here, against 16 measured levels of s and p elements on a site (13 in Si or Ge), this method was 0.10 eV off on average, or 10% of the gap (42% at worst), and mostly too high, where guessing mid-gap is 31% off. That passed our mark. It gave no value for 2 more. The tests of the method as it's run here weren't blind: the calculation, and our rules for which values count, were refined after results on those cases had been seen, though nothing was fitted to them."}, "values": {"host_band_gap_eV": 1.57, "stable_charges": [2, 0], "transition_levels": [{"charges": "+2/0", "above_valence_band_eV": 1.11, "below_conduction_band_eV": 0.46}]}}}, "formation_energy_from_the_elements_in_mid_gap": {"about": "The guest comes from its element at 0 K, and any atom that it replaces returns to its own, so no compound limits their chemical potentials. The Fermi level is in the middle of HSE06's gap, and each method has its own lowest charge there. The elements have r²SCAN's structures and magnetic orders in each method, but for weak moments and moves worth under 0.05 eV, and any change that r²SCAN found in a larger supercell is added in each. Unless it's noted otherwise, the r²SCAN and rev-vdW-DF2 values are VASP's, shifted by our DFT code's difference from it on single points in r²SCAN. The HSE06 value comes from the same code and supercells as its levels, with no dispersion forces. The rev-vdW-DF2 value comes from single points in VASP on r²SCAN's structures and spins, at each charge within 0.5 eV of the lowest in r²SCAN. HSE06's and rev-vdW-DF2's formation energies haven't been checked against measurements.", "r²SCAN": {"program": "VASP, shifted towards our DFT code", "charge": 2, "energy_eV": 0.87}, "HSE06": {"program": "our DFT code", "charge": 2, "energy_eV": 0.93, "by_charge_with_fermi_level_at_valence_band_top_eV": {"+2": -0.42, "0": 1.8}}, "rev-vdW-DF2": {"program": "VASP, shifted towards our DFT code", "charge": 2, "energy_eV": 0.71}, "agreement": {"on_the_sign": "they agree", "spread_eV": 0.22, "spread_as_percent_of_the_mean_size": 26}}, "explaining_quantities": {"about": "These are for the first supercell, and the charges that came out stable, except those whose energy is only an estimate. Each functional relaxes from the last one's structure, and stops once it's predicted to gain under 8 meV more (16 in r²SCAN, after its first step), so distances may be a few hundredths of an Å off its own minimum, or still the last one's. One k-point can split bonds that should be equal, by as much as 6% for a soft centre in a narrow gap, and so a splitting of that size doesn't show a real distortion. A guest's move off its site may be false too. Orbitals are Kohn–Sham ones at the supercell's one k-point, which misses the band edges, and count from that functional's own valence-band top with no correction for the cell's charge, so they aren't transition levels. The nearest atoms needn't all be bonded.", "host_band_edges_on_r²SCAN's_structure_with_the_mean_potentials_aligned": {"r²SCAN": {"valence_band_top_eV": 0.0, "conduction_band_bottom_eV": 0.93}, "HSE06": {"valence_band_top_eV": -0.17, "conduction_band_bottom_eV": 1.19}}, "host_static_permittivity_in_r²SCAN_principal_values": [13.6, 13.6, 13.6], "r²SCAN": {"moments_and_shares": "within VASP's atomic spheres", "nearest_atoms_of_the_replaced_atom_Å": {"Ga": [2.45, 2.45, 2.45, 2.45]}, "by_charge": {"+2": {"nearest_atoms_Å": {"Ga": [2.56, 2.59, 2.9, 2.94]}, "largest_move_of_a_host_atom_Å": 0.37, "the_cell's_moment_μB": 0, "highest_filled_orbital": {"eV": -0.28, "percent_on_the_guest": 1}, "lowest_empty_orbital": {"eV": 1.31, "percent_on_the_guest": 9}}, "0": {"nearest_atoms_Å": {"Ga": [2.43, 2.47, 2.69, 3.18]}, "guest_off_its_site_Å": 0.89, "largest_move_of_a_host_atom_Å": 1.11, "the_cell's_moment_μB": 0, "highest_filled_orbital": {"eV": -0.02, "percent_on_the_guest": 2}, "lowest_empty_orbital": {"eV": 1.6, "percent_on_the_guest": 3}}}}, "HSE06": {"moments_and_shares": "Hirshfeld's and Voronoi's, in our DFT code", "nearest_atoms_of_the_replaced_atom_Å": {"Ga": [2.45, 2.45, 2.45, 2.45]}, "by_charge": {"+2": {"no_atom_moved_in_this_functional": true, "nearest_atoms_Å": {"Ga": [2.56, 2.59, 2.9, 2.94]}, "largest_move_of_a_host_atom_Å": 0.37, "the_cell's_moment_μB": 0, "highest_filled_orbital": {"eV": -0.35, "percent_on_the_guest": 0}, "lowest_empty_orbital": {"eV": 1.74, "percent_on_the_guest": 10}}, "0": {"nearest_atoms_Å": {"Ga": [2.43, 2.46, 2.69, 3.17]}, "guest_off_its_site_Å": 0.87, "largest_move_of_a_host_atom_Å": 1.13, "the_cell's_moment_μB": 0, "highest_filled_orbital": {"eV": -0.06, "percent_on_the_guest": 2}, "lowest_empty_orbital": {"eV": 2.01, "percent_on_the_guest": 4}}}}, "DD-RSH-CAM": {"moments_and_shares": "Hirshfeld's and Voronoi's, in our DFT code", "nearest_atoms_of_the_replaced_atom_Å": {"Ga": [2.45, 2.45, 2.45, 2.45]}, "by_charge": {"+2": {"nearest_atoms_Å": {"Ga": [2.55, 2.58, 2.86, 2.9]}, "largest_move_of_a_host_atom_Å": 0.34, "the_cell's_moment_μB": 0, "highest_filled_orbital": {"eV": -0.33, "percent_on_the_guest": 0}, "lowest_empty_orbital": {"eV": 1.74, "percent_on_the_guest": 10}}, "0": {"nearest_atoms_Å": {"Ga": [2.42, 2.45, 2.67, 3.16]}, "guest_off_its_site_Å": 0.88, "largest_move_of_a_host_atom_Å": 1.11, "the_cell's_moment_μB": 0, "highest_filled_orbital": {"eV": -0.04, "percent_on_the_guest": 2}, "lowest_empty_orbital": {"eV": 2.02, "percent_on_the_guest": 5}}}}}, "structure": {"host": {"relaxed_in": "r²SCAN", "relaxed_by": "our DFT code", "cell": {"a": 5.668}, "sites": [["Ga", "4a", 0, 0, 0], ["As", "4c", 0.25, 0.25, 0.25]], "starting_structure": "a measured one from the Crystallography Open Database"}, "defect_in_r²SCAN": {"supercell_vectors_Å": [[-8.502, 0.0, 8.502], [0.0, 8.502, 8.502], [-8.502, 8.502, 0.0]], "the_16_nearest_atoms_from_the_guest_by_charge_Å": {"+2": [["Ga", 1.53, -1.38, 1.52], ["Ga", -1.54, -1.39, -1.56], ["Ga", -1.62, 1.79, 1.6], ["Ga", 1.63, 1.81, -1.65], ["As", -0.03, -2.68, 2.83], ["As", 2.84, -2.68, -0.05], ["As", -2.84, -2.68, 0.02], ["As", 0.04, -2.68, -2.86], ["As", 2.84, 0.19, 2.82], ["As", -2.85, 0.14, 2.83], ["As", -2.84, 0.19, -2.86], ["As", 2.86, 0.14, -2.87], ["As", 0.04, 3.02, 2.84], ["As", -2.85, 3.02, -0.06], ["As", 2.86, 3.02, 0.03], ["As", -0.05, 3.02, -2.88]], "0": [["Ga", 1.79, -1.4, 0.88], ["Ga", -1.41, 1.82, 0.92], ["Ga", -0.45, -0.47, -2.61], ["Ga", 1.36, 1.35, -2.54], ["As", -2.7, 0.16, 2.06], ["As", 0.17, -2.73, 2.05], ["As", -2.52, -2.53, -1.02], ["As", 0.24, 3.1, 2.11], ["As", 3.12, 0.21, 2.1], ["Ga", -1.19, -1.22, 3.43], ["As", 3.04, -2.59, -0.84], ["As", -2.6, 3.05, -0.82], ["As", 2.83, 2.83, -0.97], ["Ga", 1.64, 1.61, 3.47], ["Ga", -3.97, -1.3, 0.47], ["Ga", -1.3, -3.99, 0.47]]}}}, "notes": {"on all the methods": ["Charges from +2 to −4 were calculated, in a supercell of 54 atoms whose images lie 12.0 Å apart. There, at one mean-value k-point, away from Γ, VASP relaxed 86 defect structures with PBEsol, and then, with r²SCAN, the best at each charge that the defect held. A relaxation stops, often at its first step in the second functional, once it is predicted to gain under 4 meV more in the first or 8 meV in the second (16 after its first step), and that gain is counted. One that runs out of steps may have up to 50 meV left. The size correction (after Kumagai and Oba) uses a static permittivity of 13.6. Of the structures in PBEsol, 44 began from random distortions, at charges of +2, +1, 0, −1 and −2. Where PBEsol left other forms near the best there, the lowest few were relaxed in r²SCAN too. Last, nine in PBEsol began from the best structure of a nearby charge. That stage, with its finds carried to nearby charges, lowered the first supercell's own state by 0.19 eV at 0. Since the first supercell's size can decide between close structures, three more of them, at charges of +2 and 0, were relaxed in r²SCAN in a larger one too. No clearly lower state came of that.", "Only the nearest neighbours are listed, so longer bonds may be left out.", "Every value leaves out spin–orbit coupling, which in r²SCAN narrows the host's gap by 0.11 eV (11%).", "The host was relaxed with its symmetry kept. On a coarser k-mesh that both codes took, VASP's gap with the supercell's PAW files differs from our DFT code's in HSE06 by −0.016 eV (−1.2%), and in DD-RSH-CAM by −0.075 eV (−4.7%). The conduction-band bottom is set by our DFT code's gap, so depths below it from VASP's cells would change by as much against VASP's own.", "DD-RSH-CAM's share of exact exchange comes from the electronic permittivity in r²SCAN, and wasn't made self-consistent. Fitted to the screening in the random-phase approximation on r²SCAN's bands, its inverse range is 1.20 Å⁻¹.", "The search can still miss a lower structure. In 91 settled defects of a random sample, twelve further random starting structures at each charge that they held lowered the least energy at some Fermi level by over 0.1 eV in 11, in r²SCAN's first supercell. The median of those falls was 0.4 eV (17% of the gap), and the largest 1.9 eV. Counting unstable charges too, 27 of 424 states fell by over 0.1 eV. This record's values include no such further random structures.", "At a charge of 0, the stage with random starts replaced the search's earlier state, for a gain of under 0.5 eV. That earlier state may not have gone on to any larger supercell or hybrid, where it could be the lower. ", "To scale any error here, 0.1 eV is 7.4% of this crystal's gap in HSE06. The tests and other runs of ours that the methods' notes cite mostly used earlier builds of the programs."], "on r²SCAN": ["Aligned by the mean electrostatic potential, HSE06's valence-band top lies 0.17 eV below r²SCAN's, and its conduction-band bottom 0.25 eV above r²SCAN's, whose gap is 0.93 eV with the supercell's settings. Unless it is said below, a deep level stays put while those edges move, so its depth changes by that edge's shift.", "With r²SCAN, VASP also relaxed the states that are stable or nearly so in a larger supercell, of 128 atoms whose images lie 16.0 Å apart, and corrected them likewise. That changed their energies by +0.01 eV at +2, +0.14 eV at +1, +0.07 eV at 0, +0.11 eV at −1 and +0.36 eV at −2. In that cell they and the perfect crystal were last relaxed with four k-points in place of one, which by itself changed their energies by up to 0.06 eV. But at −1 and −2 the run with four can't be used, as it didn't finish, moved the far atoms too or brought one of the defect's levels into a band. So the energy there is less sure, and takes that change from the nearest charge that has its own. The results include those changes, while the structures and the relaxation that follows a capture are the first cell's. Any other charge takes the change of the nearest one that was repeated. Counting from the valence-band top, the first cell alone gave (+2/0) at 1.01 eV.", "The level (+2/0) takes more than one electron at once (negative U), and there the charge +1 lies 0.15 eV higher. No negative state was found to be stable in the gap (though the crossing (0/−1) lies only 0.14 eV inside the conduction band).", "At a charge of +2, it has 4 Ga at 2.56 to 2.94 Å, where As had 4 Ga at 2.45 Å. At a charge of 0, it has 3 Ga at 2.43 to 2.69 Å, where As had 4 Ga at 2.45 Å (of which 1 Ga is now 3.18 Å away), and lies 0.9 Å off the site, and one Ga atom has moved 1.1 Å off its site.", "At a charge of −2 it or the atoms near it can rearrange, but the best such structure that was found misses being stable by 0.49 eV where it comes nearest: it has 2 Ga at 2.37 Å, where As had 4 Ga at 2.45 Å (of which 2 Ga are now 2.98 to 3.02 Å away), and lies 1.5 Å off the site, and 2 Ga atoms have moved 0.7 to 0.8 Å towards the defect's site.", "At a charge of 0 the defect can capture a hole from the valence-band top, which frees 0.89 eV. The atoms then move, by 13.6 amu^½ Å in mass-weighted distance. Any error in HSE06's gap passes into these energies. This capture is at the level (+1/0), 0.89 eV above the valence-band top and 0.47 eV below the conduction-band bottom. That isn't among the levels above, since the state at a charge of +1 misses being stable by 0.15 eV where it comes nearest. In that state, with one unpaired electron and 50% of the atoms' spin on two Ga and one Cl, it has 4 Ga at 2.55 to 2.77 Å, where As had 4 Ga at 2.45 Å. With the atoms held, the captured hole's level lies near its band as the supercell's own run has that, which needn't be at the edge from which these energies count. So it may be mixed with that band's states, which would weaken the forces, and the relaxation energy, the phonons' energy, the Huang–Rhys factor, the barrier and any emission aren't settled. In our tests of an earlier version of this method in GaN, emission peaks were 0.15 to 0.9 eV too low, or 4 to 26% of its gap. This capture's relaxation rests on one k-point in the first supercell, and has no usable check on more. ", "With the Fermi level at the valence-band top, the formation energy is 7.72 eV at a charge of −3 and 9.91 eV at −4. By these runs those charges are never stable, and in a larger cell the defect may not keep them.", "Cl₂ is taken as no richer than at 1000 K and 1 bar, and all else is at 0 K.", "The chemical potentials rest on energies at 0 K in r²SCAN, by our DFT code, of the elements, the host and any competing phases, each relaxed within its symmetry and searched for lower magnetic states in small cells. Those phases were picked from lists of known and predicted crystals by earlier calculations and learned potentials' estimates, so one may have been missed. Unmeasured cells that seem to be only the host with a little of the guest weren't counted."], "on HSE06": ["Our DFT code then relaxed the perfect cell and seven of the defect's structures in HSE06, on the same lattice. The perfect cell's atoms hardly moved. The valence-band top is the perfect cell's highest level, moved by HSE06's step from its k-point to the true top, and the gap of 1.4 eV is HSE06's by our DFT code.", "At each structure's end our DFT code searched for a lower electronic state, with the net spin free. The atoms were held in that search, so it can miss a state that is lower only once they have moved. For the states that count it found none more than 0.03 eV lower.", "With r²SCAN, VASP also relaxed the states that are stable or nearly so in a larger supercell, of 128 atoms whose images lie 16.0 Å apart, and corrected them likewise. That changed their energies by +0.01 eV at +2, +0.14 eV at +1, +0.07 eV at 0, +0.11 eV at −1 and +0.36 eV at −2. In that cell they and the perfect crystal were last relaxed with four k-points in place of one, which by itself changed their energies by up to 0.06 eV. But at −1 and −2 the run with four can't be used, as it didn't finish, moved the far atoms too or brought one of the defect's levels into a band. So the energy there is less sure, and takes that change from the nearest charge that has its own. HSE06 wasn't run in that cell, and its energies at those charges are given the same changes. Any other charge takes the change of the nearest one that was repeated.", "As the Fermi level rises through the gap, the defect's charge goes from +2 to 0. (+2/0) lies 1.11 eV above the valence-band top and 0.24 eV below the conduction-band bottom. It takes more than one electron at once (negative U), and there the charge +1 lies 0.19 eV higher. No negative state was found to be stable in the gap (though the crossing (0/−1) lies only 0.23 eV inside the conduction band).", "Counting from the valence-band top, the study from r²SCAN's energies, in the same gap, has (+2/0) at 1.04 eV.", "At a charge of +2, it has 4 Ga at 2.56 to 2.94 Å, where As had 4 Ga at 2.45 Å. At a charge of 0, it has 3 Ga at 2.43 to 2.69 Å, where As had 4 Ga at 2.45 Å (of which 1 Ga is now 3.17 Å away), and lies 0.9 Å off the site, and one Ga atom has moved 1.1 Å off its site.", "At a charge of −2 it can rearrange, but the best such structure that was found misses being stable by 0.65 eV where it comes nearest: it has 2 Ga at 2.37 Å, where As had 4 Ga at 2.45 Å (of which 2 Ga are now 2.96 to 3.01 Å away), and lies 1.5 Å off the site, and 2 Ga atoms have moved 0.7 Å towards the defect's site.", "The defect's own relaxation in HSE06 gained 0.00 eV at +2, 0.00 eV at +1, 0.01 eV at 0, 0.01 eV at −1, 0.02 eV at −2, 0.01 eV at −3 and 0.01 eV at −4.", "The following capture's numbers are only for information, and aren't settled, since one of its two states isn't counted as stable. At a charge of 0 the defect can capture a hole from the valence-band top, which frees 0.92 eV. The atoms then move, by 13.8 amu^½ Å in mass-weighted distance, and give 1.07 eV to phonons, which is more than that, so it gives off no light. Any error in HSE06's gap passes into these energies. So this capture's relaxation probably includes a step from one well to another, which one pair of parabolas doesn't describe, and no phonon energy, Huang–Rhys factor, barrier or width is given. This capture is at the level (+1/0), 0.92 eV above the valence-band top and 0.43 eV below the conduction-band bottom. That isn't among the levels above, since the state at a charge of +1 misses being stable by 0.19 eV where it comes nearest. In that state, with one unpaired electron and 43% of the atoms' spin on two Ga and one Cl, it has 4 Ga at 2.55 to 2.77 Å, where As had 4 Ga at 2.45 Å."], "on DD-RSH-CAM": ["Our DFT code then relaxed the perfect cell and seven of the defect's structures in DD-RSH-CAM, on the same lattice. The perfect cell's atoms hardly moved. The valence-band top is the perfect cell's highest level, moved by DD-RSH-CAM's step from its k-point to the true top, and the gap of 1.6 eV is DD-RSH-CAM's by our DFT code. DD-RSH-CAM's share of exact exchange falls from 100% at short range to 9% at long range, which is the inverse of the crystal's electronic permittivity, and is half way between at 0.4 Å.", "At each structure's end our DFT code searched for a lower electronic state, with the net spin free. The atoms were held in that search, so it can miss a state that is lower only once they have moved. For the states that count it found none more than 0.03 eV lower.", "With r²SCAN, VASP also relaxed the states that are stable or nearly so in a larger supercell, of 128 atoms whose images lie 16.0 Å apart, and corrected them likewise. That changed their energies by +0.01 eV at +2, +0.14 eV at +1, +0.07 eV at 0, +0.11 eV at −1 and +0.36 eV at −2. In that cell they and the perfect crystal were last relaxed with four k-points in place of one, which by itself changed their energies by up to 0.06 eV. But at −1 and −2 the run with four can't be used, as it didn't finish, moved the far atoms too or brought one of the defect's levels into a band. So the energy there is less sure, and takes that change from the nearest charge that has its own. DD-RSH-CAM wasn't run in that cell, and its energies at those charges are given the same changes. Any other charge takes the change of the nearest one that was repeated.", "As the Fermi level rises through the gap, the defect's charge goes from +2 to 0. (+2/0) lies 1.11 eV above the valence-band top and 0.46 eV below the conduction-band bottom. It takes more than one electron at once (negative U), and there the charge +1 lies 0.17 eV higher. No negative state was found to be stable in the gap (though the crossing (0/−1) lies only 0.01 eV inside the conduction band).", "Counting from the valence-band top, the study from r²SCAN's energies, in HSE06's gap of 1.4 eV, has (+2/0) at 1.04 eV. That puts (+2/0) 0.32 eV below HSE06's conduction-band bottom.", "At a charge of +2, it has 4 Ga at 2.55 to 2.90 Å, where As had 4 Ga at 2.45 Å. At a charge of 0, it has 3 Ga at 2.42 to 2.67 Å, where As had 4 Ga at 2.45 Å (of which 1 Ga is now 3.16 Å away), and lies 0.9 Å off the site, and one Ga atom has moved 1.1 Å off its site.", "At a charge of −2 it can rearrange, but the best such structure that was found misses being stable by 0.26 eV where it comes nearest: it has 2 Ga at 2.36 Å, where As had 4 Ga at 2.45 Å (of which 2 Ga are now 2.95 to 3.00 Å away), and lies 1.5 Å off the site, and 2 Ga atoms have moved 0.7 to 0.8 Å towards the defect's site.", "The defect's own relaxation in DD-RSH-CAM gained 0.01 eV at +2, 0.00 eV at +1, 0.02 eV at 0, 0.02 eV at −1, 0.03 eV at −2, 0.02 eV at −3 and 0.02 eV at −4.", "The following capture's numbers are only for information, and aren't settled, since one of its two states isn't counted as stable. At a charge of 0 the defect can capture a hole from the valence-band top, which frees 0.93 eV. The atoms then move, by 13.7 amu^½ Å in mass-weighted distance, and give 1.02 eV to phonons, which is more than that, so it gives off no light. Any error in DD-RSH-CAM's gap passes into these energies. So this capture's relaxation probably includes a step from one well to another, which one pair of parabolas doesn't describe, and no phonon energy, Huang–Rhys factor, barrier or width is given. This capture is at the level (+1/0), 0.93 eV above the valence-band top and 0.64 eV below the conduction-band bottom. That isn't among the levels above, since the state at a charge of +1 misses being stable by 0.17 eV where it comes nearest. In that state, with one unpaired electron and 43% of the atoms' spin on two Ga and one Cl, it has 4 Ga at 2.54 to 2.75 Å, where As had 4 Ga at 2.45 Å."]}, "run_times": ["HSE06 single point, with a search for lower states, in our DFT code (54 atoms): 215 s on 8 vCPUs (AMD EPYC).", "HSE06 relaxation, with a search for lower states, in our DFT code, 2 runs (54 atoms): 106 to 2,144 s each on 8 vCPUs (AMD EPYC, Intel Xeon).", "HSE06 band edges of the host in our DFT code (2 atoms): 6 s on 16 vCPUs (AMD EPYC).", "HSE06 relaxation, with a search for lower states, in our DFT code, 7 runs (54 atoms): 13 to 32 s each on one H200.", "DD-RSH-CAM single point, with a search for lower states, in our DFT code (54 atoms): 335 s on 8 vCPUs (AMD EPYC).", "DD-RSH-CAM relaxation, with a search for lower states, in our DFT code, 2 runs (54 atoms): 195 to 1,514 s each on 8 vCPUs (AMD EPYC).", "DD-RSH-CAM band edges of the host in our DFT code (2 atoms): 8 s on 16 vCPUs (AMD EPYC).", "DD-RSH-CAM relaxation, with a search for lower states, in our DFT code, 7 runs (54 atoms): 18 to 35 s each on one H200.", "HSE06 single point, with a search for lower states, in our DFT code (54 atoms): 18 s on one H200.", "DD-RSH-CAM single point, with a search for lower states, in our DFT code (54 atoms): 17 s on one H200.", "HSE06 single point of a reference in our DFT code, 2 runs (2 atoms): 5 to 54 s each on 8 vCPUs (AMD EPYC).", "r²SCAN single point, with a search for lower states, in our DFT code, 3 runs (54 atoms): 29 to 46 s each on 8 vCPUs (AMD EPYC).", "r²SCAN single point of a reference in our DFT code, 2 runs (2 atoms): 3 to 5 s each on 8 vCPUs (AMD EPYC).", "G₀W₀ of the host in our DFT code (2 atoms): 6 s on 16 vCPUs (AMD EPYC).", "G₀W₀ of a doped supercell in our DFT code, 2 runs (54 atoms): 49 to 94 s each on 16 vCPUs (AMD EPYC, Intel Xeon)."]}